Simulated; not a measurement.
{"formula": "ZrTi2Ni4As4", "space_group": "Pm", "property": "relaxed structure and formation energy", "method": {"name": "r²SCAN", "program": "dft", "known_error": "On compounds other than oxides and halides in our tests, it missed measured formation enthalpies by 0.06 eV per atom and volumes by 1.6% on average. Its competing phases and elements may have used any of our builds. Put on one zero, their energies agreed within 0.13 meV per atom in nine of ten, but about one magnetic run in fifty ended in another state."}, "notes": ["A learned potential took the relaxation's first steps, and DFT finished it. No distortion of lower symmetry was looked for, except any that an order of spins or orbitals brings, so the crystal may be unstable against one.", "The hull is built from a list of measured and predicted phases of these elements, in the same method. Most of those were relaxed by a learned potential and then loosely by DFT, which in a few left the potential's cell as it was.", "In our tests the cohesive energies of 22 transition metals missed by 0.4 eV per atom on average, and a compound carries its elements' errors in proportion.", "The states at the Fermi level are averaged over about 0.1 eV.", "A label such as Ti1 counts that element's sites, in the structure's order.", "Our list of phases has no other structure of this formula, so none was compared."], "structure": {"cell": {"a": 6.268, "b": 3.711, "c": 7.095, "beta": 90.29}, "sites": [["Zr", "1a", 0, 0, 0], ["Ti", "1a", 0.4951, 0, 0.1359], ["Ti", "1b", 0.9387, 0.5, 0.6247], ["Ni", "1a", 0.0884, 0, 0.3772], ["Ni", "1a", 0.605, 0, 0.7525], ["Ni", "1b", 0.3193, 0.5, 0.8737], ["Ni", "1b", 0.835, 0.5, 0.2586], ["As", "1a", 0.235, 0, 0.6778], ["As", "1a", 0.7037, 0, 0.4374], ["As", "1b", 0.2273, 0.5, 0.215], ["As", "1b", 0.6951, 0.5, 0.9367]], "relaxed_in": "r²SCAN", "before_relaxation": {"source": "a calculated one from the Open Quantum Materials Database", "space_group": "Pm", "cell": {"a": 6.267, "b": 3.727, "c": 7.161, "beta": 90.31}, "sites": [["Zr", "1a", 0, 0, 0], ["Ti", "1a", 0.4941, 0, 0.1323], ["Ti", "1b", 0.9347, 0.5, 0.6247], ["Ni", "1a", 0.0863, 0, 0.3781], ["Ni", "1a", 0.6049, 0, 0.7525], ["Ni", "1b", 0.3199, 0.5, 0.8735], ["Ni", "1b", 0.8299, 0.5, 0.2589], ["As", "1a", 0.2307, 0, 0.6783], ["As", "1a", 0.6965, 0, 0.4366], ["As", "1b", 0.2265, 0.5, 0.2133], ["As", "1b", 0.6957, 0.5, 0.9362]]}}, "values": {"formation_energy_eV_per_atom": -0.781, "energy_above_hull_meV_per_atom": 25, "cohesive_energy_eV_per_atom": 4.89, "band_gap_eV": 0.0, "states_at_fermi_level_per_eV_per_atom": 0.2, "unenhanced_sommerfeld_coefficient_mJ_per_K2_per_mol_of_atoms": 0.47, "density_g_per_cm3": 7.26, "volume_Å3_per_atom": 15.0, "magnetic_order": "none", "dimensions_of_bonding": 3, "is_polar": true, "nearest_neighbours_Å": {"Ni–As": 2.32, "Ti–As": 2.5, "Zr–As": 2.7}, "neighbours": {"Zr": "5 As (2 at 2.70, 1 at 2.73 and 2 at 2.79 Å), 6 Ni at 2.73 to 3.03 Å and 4 Ti (1 at 3.24, 2 at 3.27 and 1 at 3.31 Å) [1 more As at 3.62 Å]", "Ti1": "5 As (1 at 2.50, 2 at 2.57 and 2 at 2.65 Å), 6 Ni at 2.81 to 3.08 Å and 2 Zr at 3.24 and 3.31 Å", "Ti2": "5 As (2 at 2.65, 1 at 2.70 and 2 at 2.71 Å), 6 Ni at 2.67 to 2.96 Å and 2 Zr at 3.27 Å [1 more As at 3.43 Å]", "Ni1": "4 As (1 at 2.32, 2 at 2.35 and 1 at 2.45 Å), 2 Ni at 2.58 Å, 3 Ti (2 at 2.72 and 1 at 3.08 Å) and 1 Zr at 2.73 Å [NiAs₄ tetrahedron, angles 103 to 117°]", "Ni2": "4 As (1 at 2.32, 2 at 2.34 and 1 at 2.38 Å), 2 Ni at 2.72 Å, 3 Ti (1 at 2.81 and 2 at 2.94 Å) and 1 Zr at 3.03 Å [NiAs₄ tetrahedron, angles 93 to 118°]", "Ni3 and Ni4": "4 As at 2.38 to 2.49 Å, 2 Ni at 2.58 to 2.72 Å, 3 Ti at 2.67 to 2.96 Å and 2 Zr at 2.81 to 2.88 Å", "As1": "4 Ni (1 at 2.32 and 3 at 2.38 Å), 2 Ti at 2.65 Å and 1 Zr at 2.73 Å", "As2": "4 Ni (1 at 2.32, 2 at 2.40 and 1 at 2.45 Å) and 3 Ti (1 at 2.50 and 2 at 2.71 Å)", "As3": "4 Ni (2 at 2.35, 1 at 2.48 and 1 at 2.49 Å), 2 Ti at 2.57 Å and 2 Zr at 2.79 Å", "As4": "4 Ni (2 at 2.34, 1 at 2.40 and 1 at 2.44 Å), 3 Ti (2 at 2.65 and 1 at 2.70 Å) and 2 Zr at 2.70 Å"}, "shortest_distances_of_other_pairs_Å": {"Zr–Zr": 3.71, "Ti–Ti": 3.71}, "lowest_mixture_of_other_formulas": [{"formula": "Ti3Ni4As4", "space_group": "Pm", "share_of_atoms": 0.5, "formation_energy_eV_per_atom": -0.76, "structure_is_from": "OQMD"}, {"formula": "Zr2Ni3As3", "space_group": "Pnma", "share_of_atoms": 0.364, "formation_energy_eV_per_atom": -0.861, "structure_is_from": "OQMD"}, {"formula": "TiNiAs", "space_group": "Pnma", "share_of_atoms": 0.136, "formation_energy_eV_per_atom": -0.826, "structure_is_from": "the Materials Project"}], "energy_above_that_mixture_meV_per_atom": 25}, "notes_on_the_results": {"notes": ["Through its 5 As, Zr shares edges with 2 Zr, 4 Ti and 6 Ni, and corners with 4 Ti and 8 Ni. Through its 5 As, Ti1 shares edges with 2 Zr, 2 Ti and 6 Ni, and corners with 4 Zr, 4 Ti (Ti–As–Ti 134 to 135°) and 8 Ni. Through its 5 As, Ti2 shares edges with 2 Zr, 2 Ti and 6 Ni, and corners with 4 Ti (Ti–As–Ti 134 to 135°) and 8 Ni. Through its 4 As, each Ni shares edges with 1 to 2 Zr, 3 Ti and 2 Ni, and corners with 0 to 3 Zr, 3 to 5 Ti and 8 Ni (Ni–As–Ni 102 to 129°).", "The formation energy is relative to ω-Zr (lower in r²SCAN than its usual form), ω-Ti (lower in r²SCAN than its usual form), ferromagnetic fcc Ni and black As (not its usual form).", "No lower state came from starting with parallel or opposed spins.", "It has no gap, as the valence and conduction bands overlap, by at least 0.28 eV."]}, "run_times": {"relaxation_and_ground_state": ["The learned potential PET-OMat, first guess at the structure, which DFT may not use (11 atoms): 9 s on 4 vCPUs (Intel Xeon).", "r²SCAN single point, 5 runs (11 atoms): from 23 s (210 k-points, light settings) to 25 s (60 k-points, spin-polarised) on 4 vCPUs (AMD EPYC), summing to 2.0 min.", "r²SCAN single point, 9 runs: from 11 s (11 atoms, 210 k-points, spin-polarised, light settings) to 47 s (22 atoms, 108 k-points, spin-polarised, light settings) on 16 vCPUs (AMD EPYC), summing to 4.0 min.", "r²SCAN relaxation (11 atoms, 216 k-points, 5 steps): 21 s on 16 vCPUs (AMD EPYC).", "r²SCAN single point with band energies, 2 runs (11 atoms, 280 k-points): 26 s (bands at 378 k-points) and 61 s (bands at 1,218 k-points) on 16 vCPUs (AMD EPYC).", "r²SCAN single point with band energies, 2 runs (11 atoms, 280 k-points): 38 s (bands at 16 k-points) and 42 s (bands at 11 k-points) on 4 vCPUs (AMD EPYC).", "Together these used 1.8 vCPU-hours."]}}